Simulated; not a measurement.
{"formula": "Sr6Ag2N", "space_group": "P2_1/c", "property": "plasma frequency and Fermi velocity", "method": {"name": "r²SCAN", "program": "The DFT code and BoltzTraP2 26.3.1", "known_error": "In our tests on 28 metals, its plasma frequencies missed the measured ones by 13% in the median and were mostly too high, most of all in the magnets Fe and FeSn, at 1.7 and 2.6 times the measured."}, "notes": ["BoltzTraP2 interpolated the bands from 1854 irreducible k-points. The sums over the Fermi surface are at 300 K, without spin–orbit coupling. The plasma frequency is Drude's, unscreened. All electrons are taken to have one mean free path λ, which isn't calculated. Correlations that make electrons heavier are left out."], "structure": {"cell": {"a": 7.396, "b": 8.127, "c": 12.736, "beta": 124.2}, "sites": [["Sr", "4e", 0.1232, 0.0286, 0.2341], ["Sr", "4e", 0.2102, 0.7142, 0.0545], ["Sr", "4e", 0.3471, 0.1632, 0.0527], ["Ag", "4e", 0.2871, 0.0961, 0.7507], ["N", "2a", 0, 0, 0]], "relaxed_in": "r²SCAN", "starting_structure": "a calculated one from the Alexandria database"}, "values": {"plasma_frequency_eV": 2.18, "rms_fermi_velocity_1e5_m_per_s": 3.34, "resistivity_times_mean_free_path_1e-16_ohm_m2": 36.8, "lowest_plasma_frequency_eV": 2.04, "highest_plasma_frequency_eV": 2.25, "resistivity_times_mean_free_path_along_best_axis_1e-16_ohm_m2": 34.8, "resistivity_times_mean_free_path_along_worst_axis_1e-16_ohm_m2": 40.7}, "ground_state": {"method": "r²SCAN", "program": "dft", "energy_above_hull_meV_per_atom": 11, "magnetic_order": "none"}, "notes_on_the_results": {"notes": ["The plasma frequency is 2.25 eV along b, 2.23 at 18° from c and 2.04 at 18° from the normal to the bc plane, with a root mean square of 2.18. On their own k-mesh, these sums have 0.57 states per eV and atom at the Fermi level.", "The resistivity times λ is 34.8 × 10⁻¹⁶ Ω m² along b, 35.3 at 12° from c and 40.7 at 12° from the normal to the bc plane, with a harmonic mean of 36.8."]}, "run_times": {"this_property": ["r²SCAN single point with band energies, 10 runs (18 atoms, 72 k-points): from 18 s (bands at 40 k-points) to 1.7 min (bands at 927 k-points) on 16 vCPUs (AMD EPYC), summing to 9.7 min.", "BoltzTraP2, band interpolation and Boltzmann transport, 5 runs (18 atoms, 9 bands): from 2 s (248 irreducible k-points) to 15 s (1,854 irreducible k-points) on 4 vCPUs, summing to 28 s.", "Together these used 2.6 vCPU-hours."]}}